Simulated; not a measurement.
{"formula": "Y2PdSn2", "space_group": "C2/m", "property": "electric field gradients and quadrupole couplings", "method": {"name": "r²SCAN", "program": "our DFT code", "known_error": "In our tests on 74 crystals, none a known magnet or with a U, 83 quadrupole couplings lay typically 10% from the measured ones, but small ones can be far off, and in four salts with nearly degenerate d orbitals Fe's Mössbauer splittings were mostly 1.6 to 3 times too large."}, "notes": ["The gradients are for atoms at rest. Vzz is the tensor's principal value of largest size. A coupling is the size of eQVzz/h, for the isotope's tabulated quadrupole moment Q (Stone, IAEA, INDC(NDS)-0833, 2021). A site's number counts its element's sites in the structure's order.", "Spin–orbit coupling is left out, which can move the gradients at and beside Sn. In our tests it moved some heavy elements' by next to nothing, and Bi's in Bi₂Se₃ by over half.", "The gradient at Pd is what is left of large parts that cancel. In our repeats of gradients over 0.3 × 10²¹ V/m² that passed our other checks, our DFT code's and VASP's sizes differed by over a quarter at 3 of 36 sites of Pd and 12 of 55 of Pt.", "The gradients are those of the magnetic state, whose order, uneven filling of the orbitals or slight distortion can give a site a gradient or an asymmetry that the structure's symmetry forbids. Where it makes a site's atoms differ, the largest is given. An NQR line leaves out the hyperfine field of that order, which would split it."], "caution": "Some of these results are doubtful; see the notes after them.", "values": {"sites": {"Y1": {"Vzz_1e21_V_per_m2": 2.55, "asymmetry": 0.47}, "Y2": {"Vzz_1e21_V_per_m2": 2.5, "asymmetry": 0.81}, "Pd": {"Vzz_1e21_V_per_m2": 4.62, "asymmetry": 0.23, "Vzz_axis": "towards a neighbouring Sn", "isotope": "105Pd", "quadrupole_coupling_size_MHz": 73.7, "highest_NQR_line_MHz": 21.9}, "Sn1": {"Vzz_1e21_V_per_m2": 15.4, "asymmetry": 0.41}, "Sn2": {"Vzz_1e21_V_per_m2": 14.9, "asymmetry": 0.26}}}, "structure": {"cell": {"a": 11.028, "b": 4.553, "c": 10.869, "beta": 116.68}, "sites": [["Y", "4i", 0.0075, 0, 0.3309], ["Y", "4i", 0.1819, 0, 0.1093], ["Pd", "4i", 0.2806, 0, 0.6591], ["Sn", "4i", 0.351, 0, 0.4366], ["Sn", "4i", 0.4708, 0, 0.1195]], "relaxed_in": "r²SCAN", "starting_structure": "a calculated one from the Alexandria database"}, "ground_state": {"method": "r²SCAN", "program": "our DFT code", "energy_above_hull_meV_per_atom": 21, "magnetic_order": "ferromagnetic"}, "notes_on_the_results": {"notes": ["By Löwdin's projections, Pd's d orbitals hold 9.33 electrons, and dxy + dx²−y² − (dxz + dyz)/2 − dz² is −0.03, with z along the axis of Vzz. These counts move charge from anions to cations, so they compare only between sites with like neighbours, and to about 0.03 electron. A positive imbalance makes Vzz more positive, but uneven p orbitals, which aren't counted, often outweigh it.", "At Y1, Y2, Sn1 and Sn2, a coarser mesh of k-points may change the gradient by up to a quarter, or by 0.04 × 10²¹ V/m² where it is small.", "Where the asymmetry is near 1, Vzz's sign and axis say little.", "The remaining notes are on the crystal's structure and ground state.", "DFT often gives a metal weak moments that the real one lacks, so this one's may not be real."]}, "run_times": {"this_property": ["Our DFT code, r²SCAN single point with electric field gradients, 2 runs (10 atoms, spin-polarised): 1.7 min (960 k-points) and 2.7 min (1,620 k-points) on 16 vCPUs (AMD EPYC).", "Our DFT code, r²SCAN single point (10 atoms, 450 k-points, spin-polarised): 68 s on 16 vCPUs (AMD EPYC).", "Together these used 89 vCPU-minutes."]}}